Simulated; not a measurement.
{"series": "Cu(P(CH3)3)(Cp)* → Cu(Cp)* + P(CH3)3* (Cp is cyclopentadienyl, C5H5), on the clean faces of conductors", "what_changes": "the face", "about": "These values are gathered from the members' own records, and the series may have further members that aren't given here. A pair of members is compared in the methods that have both. The methods disagree on it if two put it in opposite orders, each by more than any stated margin, and it's otherwise too close to tell if one is within that margin. Signs are counted likewise. A percentage is null where the mean size is within the margin. Agreement between methods doesn't show that they're right.", "quantities": [{"quantity": "the reaction's energy, in eV", "methods_and_checks": ["Plane-wave PAW DFT. rev-vdW-DF2 made the structures and vibrations, from starts that learned potentials proposed, and r²SCAN+rVV10, optB88-vdW and RPBE are single points on those structures. optB88-vdW is close kin to rev-vdW-DF2, so their agreement shows little, and RPBE has no dispersion, so it binds large fragments too weakly. A star marks what is adsorbed. Each fragment is alone in its cell on a clean face, where a film that grows is crowded and rough. Energies are electronic, with no zero-point energy unless they say so. Against 9 binding energies of H, O and small molecules on Ru, Rh and Ir, derived from measurements, the mean absolute error was 0.33 eV (29% of the mean size) in rev-vdW-DF2, 0.49 (43%) in r²SCAN+rVV10, 0.33 (29%) in optB88-vdW and 0.29 (25%) in RPBE. In rev-vdW-DF2, all of them were too strong. RPBE's error is mostly that of NH₃ and two alkanes, which it binds too weakly or not at all. In rev-vdW-DF2, 7 differences between them of over 0.2 eV (0.61 on average) were 25% off, and 100% had the right sign. So rev-vdW-DF2 missed our pass mark (0.2 eV and 25%, with differences under 50% off and 85% right in sign). Trends between faces are barely tested. No measured case had a halogen, a precursor or a large ligand, or was on Mo or a compound. In all 26 whole reactions that were checked against tabulated enthalpies (of metal halides, carbonyls and RuO₄), all four methods put the way from the gaseous precursor to the film too far uphill, by a mean 1.6 to 1.9 eV a molecule (47% to 57% of the mean size). Their spread doesn't show this error, and how it's shared among the steps is unknown."], "members": [{"member": "Cu(111)", "rev-vdW-DF2": -0.28, "r²SCAN+rVV10": -0.3, "optB88-vdW": -0.25, "RPBE": -0.58}, {"member": "η₂-CuAl(001)", "rev-vdW-DF2": -0.53, "r²SCAN+rVV10": -0.66, "optB88-vdW": -0.48, "RPBE": -0.73}, {"member": "θ-CuAl₂(001)", "rev-vdW-DF2": -0.46, "r²SCAN+rVV10": -0.61, "optB88-vdW": -0.39, "RPBE": -0.67}, {"member": "θ-CuAl₂(101)", "rev-vdW-DF2": -0.75, "r²SCAN+rVV10": -1.02, "optB88-vdW": -0.61, "RPBE": -0.57}], "agreement": {"margin": 0.05, "all methods but RPBE": {"on_each_member's_sign": {"agree": 4, "disagree": 0}, "on_each_pair's_order": {"agree": 5, "disagree": 0, "too_close_to_tell": 1}}, "all methods": {"on_each_member's_sign": {"agree": 4, "disagree": 0}, "on_each_pair's_order": {"agree": 2, "disagree": 2, "too_close_to_tell": 2}}, "r²SCAN+rVV10 against rev-vdW-DF2": {"on_each_member's_sign": {"agree": 4, "disagree": 0}, "on_each_pair's_order": {"agree": 5, "disagree": 0, "too_close_to_tell": 1}, "mean_difference": -0.142, "mean_absolute_difference_as_percent_of_the_mean_size": 28.2, "mean_absolute_difference_in_changes_between_members_as_percent_of_their_mean_size": 52.0}, "optB88-vdW against rev-vdW-DF2": {"on_each_member's_sign": {"agree": 4, "disagree": 0}, "on_each_pair's_order": {"agree": 6, "disagree": 0}, "mean_difference": 0.0725, "mean_absolute_difference_as_percent_of_the_mean_size": 14.4, "mean_absolute_difference_in_changes_between_members_as_percent_of_their_mean_size": 23.6}, "RPBE against rev-vdW-DF2": {"on_each_member's_sign": {"agree": 4, "disagree": 0}, "on_each_pair's_order": {"agree": 3, "disagree": 2, "too_close_to_tell": 1}, "mean_difference": -0.132, "mean_absolute_difference_as_percent_of_the_mean_size": 44.1, "mean_absolute_difference_in_changes_between_members_as_percent_of_their_mean_size": 98.0}}}, {"quantity": "the barrier, as the rise from the reactants to the highest of them, the top and the products, in eV", "methods_and_checks": ["Plane-wave PAW DFT. rev-vdW-DF2 made the structures and vibrations, from starts that learned potentials proposed, and r²SCAN+rVV10, optB88-vdW and RPBE are single points on those structures. optB88-vdW is close kin to rev-vdW-DF2, so their agreement shows little, and RPBE has no dispersion, so it binds large fragments too weakly. A star marks what is adsorbed. Each fragment is alone in its cell on a clean face, where a film that grows is crowded and rough. Energies are electronic, with no zero-point energy unless they say so. Against 15 barriers of small molecules on Ru, Rh, Ir and NiAl, derived from measurements (three are those of functionals that match molecular beams, one of them RPBE), the mean absolute error was 0.41 eV (46% of the mean size) in rev-vdW-DF2, 0.50 (55%) in r²SCAN+rVV10, 0.35 (39%) in optB88-vdW and 0.16 (18%) in RPBE. On average rev-vdW-DF2 put the 7 from the gas 0.56 eV (77%) too low, the 5 splittings on the surface 0.29 eV (31%) too low and the 3 recombinations 0.28 eV (22%) too high. In rev-vdW-DF2, 29 differences between them of over 0.2 eV (0.87 on average) were 58% off, and 86% had the right sign. So rev-vdW-DF2 missed our pass mark (0.2 eV and 25%, with differences under 50% off and 85% right in sign). RPBE met it. Trends between faces are barely tested. No measured case had a halogen, a precursor or a large ligand, or was on Mo or a silicide. In all 26 whole reactions that were checked against tabulated enthalpies (of metal halides, carbonyls and RuO₄), all four methods put the way from the gaseous precursor to the film too far uphill, by a mean 1.6 to 1.9 eV a molecule (47% to 57% of the mean size). Their spread doesn't show this error, and how it's shared among the steps is unknown."], "members": [{"member": "Cu(111)", "rev-vdW-DF2": 0.41, "r²SCAN+rVV10": 0.43, "optB88-vdW": 0.4, "RPBE": 0.52}, {"member": "η₂-CuAl(001)", "rev-vdW-DF2": 0.11, "r²SCAN+rVV10": 0.15, "optB88-vdW": 0.09, "RPBE": 0.21}, {"member": "θ-CuAl₂(001)", "rev-vdW-DF2": 0.35, "r²SCAN+rVV10": 0.39, "optB88-vdW": 0.36, "RPBE": 0.41}, {"member": "θ-CuAl₂(101)", "rev-vdW-DF2": 0.57, "r²SCAN+rVV10": 0.66, "optB88-vdW": 0.57, "RPBE": 0.56}], "agreement": {"margin": 0.05, "all methods but RPBE": {"on_each_member's_sign": {"agree": 4, "disagree": 0}, "on_each_pair's_order": {"agree": 5, "disagree": 0, "too_close_to_tell": 1}}, "all methods": {"on_each_member's_sign": {"agree": 4, "disagree": 0}, "on_each_pair's_order": {"agree": 4, "disagree": 0, "too_close_to_tell": 2}}, "r²SCAN+rVV10 against rev-vdW-DF2": {"on_each_member's_sign": {"agree": 4, "disagree": 0}, "on_each_pair's_order": {"agree": 5, "disagree": 0, "too_close_to_tell": 1}, "mean_difference": 0.0475, "mean_absolute_difference_as_percent_of_the_mean_size": 13.2, "mean_absolute_difference_in_changes_between_members_as_percent_of_their_mean_size": 14.6}, "optB88-vdW against rev-vdW-DF2": {"on_each_member's_sign": {"agree": 4, "disagree": 0}, "on_each_pair's_order": {"agree": 5, "disagree": 0, "too_close_to_tell": 1}, "mean_difference": -0.005, "mean_absolute_difference_as_percent_of_the_mean_size": 2.8, "mean_absolute_difference_in_changes_between_members_as_percent_of_their_mean_size": 6.9}, "RPBE against rev-vdW-DF2": {"on_each_member's_sign": {"agree": 4, "disagree": 0}, "on_each_pair's_order": {"agree": 5, "disagree": 0, "too_close_to_tell": 1}, "mean_difference": 0.065, "mean_absolute_difference_as_percent_of_the_mean_size": 19.4, "mean_absolute_difference_in_changes_between_members_as_percent_of_their_mean_size": 27.8}}}]}